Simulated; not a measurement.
{"material": "amorphous Co₅₃Fe₂₇Zr₁₄Si₆", "nominal_atomic_percent": {"Co": 53.0, "Fe": 27.0, "Si": 6.0, "Zr": 14.0}, "how_its_cells_were_made": "The learned potential PET-OMat-S 1.0 cooled 4 melts of about 100 atoms (starting temperature 1900 to 2100 K) at 21 to 23 K/ps, with its pressure corrected to DFT's, to 45% of their starting temperature, and then to 300 K in a few ps. VASP, in r²SCAN at one k-point, with collinear spin from a ferromagnetic start, then relaxed each glass's atoms and volume at 0 K. So fast a quench leaves more disorder than a real glass has, and the composition may really crystallise or unmix.", "cell": "Number 3 of 4. One cell's values scatter about the glass's.", "atoms_in_the_cell": {"Co": 52, "Fe": 27, "Si": 6, "Zr": 14}, "structure": {"method": "A learned potential's quench, relaxed in r²SCAN by VASP.", "cubic_cell_side_angstrom": 10.828, "positions_angstrom": {"Co": [[6.5, 3.98, 6.45], [7.07, 8.13, 6.05], [7.81, 9.43, 7.9], [2.39, 10.53, 0.11], [6.26, 8.95, 3.7], [5.07, 3.12, 10.31], [4.45, 9.32, 10.82], [3.91, 1.94, 3.11], [0.93, 0.45, 6.25], [2.18, 4.11, 7.57], [9.22, 3.92, 9.26], [9.64, 1.33, 4.88], [4.81, 5.89, 6.54], [1.11, 10.26, 2.02], [2.26, 3.68, 3.44], [6.12, 3.59, 3.6], [6.6, 1.43, 10.35], [4.09, 7.09, 10.45], [3.09, 5.94, 1.61], [4.32, 1.01, 0.67], [10.6, 10.05, 3.95], [3.72, 3.45, 1.43], [4.46, 3.76, 8.13], [0.42, 7.79, 4.84], [10.25, 1.06, 2.4], [2.77, 7.88, 6.3], [8.61, 10.04, 10.22], [0.05, 0.58, 10.64], [3.46, 0.77, 5.17], [10.7, 3.32, 5.55], [0.99, 5.95, 2.75], [9.52, 6.57, 2.65], [8.56, 1.09, 0.91], [8.55, 3.05, 7.11], [9.88, 5.82, 4.88], [9.76, 6.16, 9.18], [0.75, 4.45, 9.41], [8.63, 1.56, 9.28], [8.07, 4.71, 2.34], [4.0, 0.12, 9.14], [8.25, 10.73, 3.43], [10.16, 10.52, 8.42], [9.99, 5.07, 0.65], [9.58, 9.7, 6.01], [2.52, 8.65, 9.05], [0.35, 9.12, 10.62], [2.54, 8.36, 1.06], [9.77, 8.31, 8.81], [7.82, 5.5, 10.5], [6.0, 2.27, 1.7], [1.32, 1.18, 3.89], [0.86, 6.71, 7.65]], "Fe": [[1.81, 1.75, 1.7], [6.89, 3.5, 8.89], [10.47, 2.74, 0.26], [4.91, 7.69, 2.06], [6.24, 10.25, 9.49], [4.11, 5.31, 3.55], [3.13, 10.15, 7.05], [7.33, 1.97, 5.26], [1.5, 4.24, 1.02], [9.48, 7.47, 6.57], [9.43, 7.5, 0.4], [2.54, 7.63, 3.37], [7.29, 10.39, 5.54], [8.05, 2.26, 2.93], [3.05, 1.69, 7.47], [4.88, 9.72, 5.47], [0.79, 9.0, 7.19], [7.41, 7.39, 2.05], [3.38, 4.85, 10.2], [8.7, 8.37, 4.12], [9.45, 9.69, 1.59], [7.97, 3.29, 0.46], [10.27, 4.91, 7.18], [4.49, 7.47, 4.75], [3.09, 6.25, 8.19], [8.45, 4.0, 4.95], [1.99, 9.64, 4.85]], "Si": [[1.57, 0.01, 8.73], [0.38, 8.14, 2.27], [1.91, 2.58, 5.63], [5.78, 0.81, 3.95], [5.44, 5.66, 9.14], [8.69, 0.76, 7.05]], "Zr": [[5.73, 5.17, 1.17], [5.85, 1.13, 7.42], [5.04, 8.31, 7.89], [6.87, 7.8, 10.28], [6.52, 10.27, 1.48], [1.25, 6.69, 10.48], [3.66, 10.19, 2.75], [0.11, 2.25, 8.03], [10.49, 3.65, 2.99], [1.82, 5.51, 5.35], [4.41, 3.34, 5.46], [2.48, 2.33, 9.99], [7.64, 5.9, 7.59], [6.77, 6.08, 4.36]]}}, "density": {"method": "The volume that VASP's r²SCAN gave after the learned potential's quench.", "known_error": "Against 31 measured amorphous metals it was 3% high on average, and its root-mean-square error in a change was 9%.", "g_per_cm3": 7.87}}